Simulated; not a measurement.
{"material": "ScB₂ on AlGaN₂(10-10)", "family": "contacts to nitride semiconductors", "design": {"semiconductor": "AlGaN2", "face": "(10-10)", "contact": "ScB2"}, "name": "ScB₂ on AlGaN₂(10-10)", "semiconductor": "AlGaN2", "semiconductor_face": "(10-10)", "contact": "ScB2", "contact_structure": "relaxed from COD 1510831", "contact_space_group": "P6/mmm", "spin": "none, so any magnetic order is left out", "terminating_element": null, "segregated_element": null, "method": "Periodic cells of alternating semiconductor and contact, each with two interfaces and its own orientation of the contact, which takes the strain. The learned potential PET-MAD chose each cell's endings and arrangement. Our DFT code then relaxed all but the semiconductor's middle in r²SCAN (PAW, 480 eV). A barrier joins r²SCAN's Fermi level to the bulk's HSE06 band edges through the electrostatic potential in that middle, with spin–orbit coupling in the valence edge. It is the named face's, and the interface energy is the mean of that face's and the opposite one's. The interface energy is against the bulk semiconductor and the strained contact, whose strain energy is the learned potential's, at the chemical potentials given, which are in the middle of any range that is left free, and against the pure element for any added atoms. That with no reservoir has each cell at the potentials that favour it least, of those that the two crystals allow with the difference between the two mixed elements held as given. A relaxation has settled once its forces are under 0.12 eV/Å and the next step promises under 0.03 eV, or once they are under 0.35 eV/Å and two steps have gained under 0.03 eV.", "check_against_measurements": {"summary": "This method failed its comparison with measurements on such contacts. Against published electron barriers of 13 contacts on GaN and AlN, it was 1.16 eV off (root mean square), though studies of n-type and p-type layers differ by more than that among themselves. Within one study, the difference between two contacts was 1.00 eV off, which is worse than the 0.42 eV of predicting none. AlGaN₂, BN, most compounds and interface energies are unchecked. That comparison came before the search was made to favour stoichiometric faces, and a rerun of most of its cases was still worse than predicting none. The calculated gaps of GaN and AlN are 3.15 and 5.61 eV, against a measured 3.43 (Liu et al., MRS Proceedings) and 6.02 (Physical Review B 82, 075208, 2010). So these values are this method's, and aren't known to be a real contact's.", "properties": {}}, "notes": ["this face is nonpolar, but the ordered crystal's two sides differ, so the barrier is one side's, and is rough, as the potential's slope in the semiconductor's middle is followed in a straight line to the face", "every interface is clean and at 0 K; the search lets the outer 3 to 4 Å of each crystal mix, which for a reactive metal can take up most or all of the contact, as that may be only 11 Å thick", "the search is short and can miss the lowest arrangement, and the barriers have no image lowering or band bending", "the k-mesh is shifted to leave out the zone's centre, so states at a band's very edge aren't sampled; a negative barrier means that the Fermi level lies in the band, and its size is rough", "VASP supplied the band edges' small steps from the k-mesh to the true extrema, and the spin–orbit shift", "the two mixed elements' chemical potentials differ as the energies of formation of AlN and GaN do, or as nearly as the contact allows", "in choosing the cells, any more or less N than a stoichiometric face has was priced at whichever end of the semiconductor's range of chemical potentials favours it least", "AlGaN₂ is an ordered crystal, which stands for the alloy with equal parts"], "caution": "Some of these results are doubtful; see the notes after them.", "electron_barrier_eV": 1.67, "hole_barrier_eV": 2.51, "hse06_band_gap_eV": 4.18, "interface_energy_J_per_m2": 1.35, "interface_energy_with_no_reservoir_J_per_m2": 2.75, "values_are": "means over the cells", "cells_without_a_result": 0, "barrier_standard_error_eV": 0.2, "barrier_standard_error_is": "from these cells' scatter", "chemical_potentials_against_the_elements_eV": {"Al": -2.6, "Ga": -0.65, "N": -0.65, "Sc": -1.37, "B": -0.69}, "cells": [{"contact_face": "(0001)", "contact_strains_percent": [0.1, -6.3], "area_angstrom2": 32.1, "formula": "Al18B33Ga17N38Sc20", "electron_barrier_eV": 1.87, "hole_barrier_eV": 2.31, "interface_energy_J_per_m2": 0.9, "rough_electron_barrier_at_the_opposite_face_eV": 1.56, "k_mesh": [6, 6, 1], "largest_force_eV_per_angstrom": 0.068, "relaxation_settled": true, "thickest_mixed_layer_angstrom": 0.4, "contact_atoms": 53, "contact_atoms_over_3.6_angstrom_from_the_semiconductors": 33, "structure_from_the_learned_potential": {"lattice_angstrom": [[3.145, 5.098, 0.0], [-3.145, 5.098, 0.0], [0.018, -2.801, 41.25]], "species": ["B", "B", "B", "B", "B", "B", "B", "B", "Sc", "Sc", "Sc", "Sc", "N", "N", "Ga", "B", "N", "Al", "Al", "N", "N", "N", "Ga", "Ga", "Al", "Al", "N", "N", "N", "N", "Ga", "Ga", "Al", "N", "Al", "N", "Ga", "N", "Ga", "N", "Al", "N", "Al", "N", "Ga", "N", "Ga", "N", "Al", "N", "Al", "N", "Ga", "N", "Ga", "N", "Al", "N", "Al", "N", "Ga", "N", "Ga", "N", "Al", "N", "Al", "N", "Ga", "N", "Ga", "N", "Al", "Al", "N", "N", "N", "N", "Ga", "Ga", "Al", "Al", "N", "N", "N", "N", "Sc", "Sc", "Sc", "Sc", "B", "B", "B", "B", "B", "B", "B", "B", "Sc", "Sc", "Sc", "Sc", "B", "B", "B", "B", "B", "B", "B", "B", "Sc", "Sc", "Sc", "Sc", "B", "B", "B", "B", "B", "B", "B", "B", "Sc", "Sc", "Sc", "Sc"], "cartesian_positions_angstrom": [[-0.015, 0.864, -16.51], [-0.014, 5.944, -16.498], [-0.014, 2.56, -16.463], [-1.575, 5.103, -16.459], [1.559, 3.397, -16.456], [1.548, 5.105, -16.458], [-1.588, 3.395, -16.454], [-0.012, 7.648, -16.452], [-0.015, 9.466, -14.75], [-1.608, 6.765, -14.691], [1.583, 6.764, -14.678], [-0.014, 4.261, -14.635], [-0.004, 5.811, -13.219], [-0.003, 0.941, -13.118], [-0.03, 7.731, -12.87], [0.013, 2.352, -12.78], [0.001, 3.121, -11.49], [0.002, 5.088, -11.465], [0.001, 0.087, -11.37], [-0.0, 8.403, -11.154], [1.542, 5.668, -10.478], [-1.542, 5.667, -10.478], [1.583, 7.619, -10.395], [-1.583, 7.619, -10.388], [1.563, 5.098, -8.631], [-1.562, 5.096, -8.631], [-1.55, 3.205, -8.619], [1.55, 3.206, -8.615], [0.0, 0.567, -7.74], [-0.0, 5.682, -7.728], [0.0, 7.644, -7.713], [-0.001, 2.53, -7.686], [0.001, 5.109, -5.895], [-0.0, 3.214, -5.9], [0.001, 0.006, -5.897], [-0.0, 8.309, -5.914], [-1.573, 2.55, -4.994], [1.573, 5.681, -4.994], [1.573, 2.55, -4.994], [-1.573, 5.681, -4.994], [1.573, 5.109, -3.178], [1.573, 3.217, -3.178], [-1.573, 5.109, -3.178], [-1.573, 3.217, -3.178], [0.0, 2.55, -2.27], [0.0, 0.584, -2.27], [0.0, 7.647, -2.27], [0.0, 5.681, -2.27], [0.0, 0.012, -0.454], [0.0, 8.314, -0.454], [0.0, 5.109, -0.454], [0.0, 3.217, -0.454], [1.573, 2.55, 0.454], [-1.573, 5.681, 0.454], [-1.573, 2.55, 0.454], [1.573, 5.681, 0.454], [-1.573, 5.109, 2.27], [-1.573, 3.217, 2.27], [1.573, 5.109, 2.27], [1.573, 3.217, 2.27], [0.0, 7.647, 3.178], [0.0, 5.681, 3.178], [0.0, 2.55, 3.178], [0.0, 0.584, 3.178], [0.0, 5.109, 4.994], [0.0, 3.217, 4.994], [0.0, 0.012, 4.994], [0.0, 8.314, 4.994], [-1.572, 2.563, 5.935], [1.572, 5.694, 5.864], [1.573, 2.563, 5.935], [-1.573, 5.694, 5.864], [-1.572, 5.114, 7.624], [1.574, 5.114, 7.624], [-1.573, 3.223, 7.822], [1.573, 3.223, 7.822], [0.0, 0.618, 8.464], [0.0, 5.715, 8.464], [0.0, 7.656, 8.792], [0.0, 2.559, 8.792], [0.003, 10.126, 10.135], [0.003, 5.028, 10.135], [0.002, 8.352, 10.719], [0.002, 3.254, 10.719], [-1.571, 5.691, 11.031], [1.575, 5.691, 11.031], [-1.57, 3.93, 12.148], [1.576, 3.93, 12.148], [0.002, 6.614, 12.22], [0.002, 1.516, 12.22], [0.003, 9.952, 13.984], [0.003, 4.855, 13.984], [-1.57, 7.394, 14.022], [1.576, 7.394, 14.022], [0.002, 3.148, 14.037], [0.002, 8.245, 14.037], [1.574, 5.69, 14.061], [-1.571, 5.69, 14.061], [1.575, 3.997, 15.818], [0.002, 6.545, 15.821], [0.002, 1.448, 15.821], [-1.57, 3.997, 15.818], [0.003, 9.945, 17.61], [1.576, 7.397, 17.61], [-1.569, 7.397, 17.61], [0.003, 4.848, 17.61], [0.002, 8.238, 17.613], [1.575, 5.69, 17.615], [-1.57, 5.69, 17.615], [0.002, 3.141, 17.613], [1.575, 3.999, 19.406], [0.003, 6.548, 19.406], [0.003, 1.45, 19.406], [-1.57, 3.999, 19.406], [0.004, 9.948, 21.196], [1.576, 7.399, 21.196], [-1.568, 7.398, 21.196], [0.004, 4.85, 21.198], [0.003, 8.24, 21.196], [1.575, 5.692, 21.196], [-1.57, 5.692, 21.196], [0.003, 3.142, 21.195], [1.574, 4.003, 22.986], [0.003, 6.548, 22.997], [0.003, 1.452, 22.988], [-1.568, 4.003, 22.987]]}, "structure_relaxed_in_r2scan": {"lattice_angstrom": [[3.145, 5.098, 0.0], [-3.145, 5.098, 0.0], [0.005, -2.82, 41.166]], "species": ["B", "B", "B", "B", "B", "B", "B", "B", "Sc", "Sc", "Sc", "Sc", "N", "N", "Ga", "B", "N", "Al", "Al", "N", "N", "N", "Ga", "Ga", "Al", "Al", "N", "N", "N", "N", "Ga", "Ga", "Al", "N", "Al", "N", "Ga", "N", "Ga", "N", "Al", "N", "Al", "N", "Ga", "N", "Ga", "N", "Al", "N", "Al", "N", "Ga", "N", "Ga", "N", "Al", "N", "Al", "N", "Ga", "N", "Ga", "N", "Al", "N", "Al", "N", "Ga", "N", "Ga", "N", "Al", "Al", "N", "N", "N", "N", "Ga", "Ga", "Al", "Al", "N", "N", "N", "N", "Sc", "Sc", "Sc", "Sc", "B", "B", "B", "B", "B", "B", "B", "B", "Sc", "Sc", "Sc", "Sc", "B", "B", "B", "B", "B", "B", "B", "B", "Sc", "Sc", "Sc", "Sc", "B", "B", "B", "B", "B", "B", "B", "B", "Sc", "Sc", "Sc", "Sc"], "cartesian_positions_angstrom": [[-0.003, 0.887, -16.484], [-0.003, 5.971, -16.467], [-0.003, 2.59, -16.439], [-1.563, 5.128, -16.439], [1.571, 3.42, -16.417], [1.557, 5.128, -16.439], [-1.576, 3.42, -16.417], [-0.003, 7.675, -16.434], [-0.002, 9.496, -14.749], [-1.602, 6.778, -14.674], [1.596, 6.777, -14.674], [-0.003, 4.269, -14.612], [-0.002, 5.833, -13.209], [-0.002, 0.959, -13.092], [-0.002, 7.762, -12.879], [-0.003, 2.396, -12.819], [-0.002, 3.121, -11.473], [-0.002, 5.093, -11.475], [-0.002, 0.088, -11.368], [-0.002, 8.404, -11.14], [1.54, 5.676, -10.462], [-1.544, 5.676, -10.462], [1.585, 7.628, -10.407], [-1.589, 7.628, -10.407], [1.561, 5.101, -8.642], [-1.563, 5.101, -8.642], [-1.55, 3.208, -8.607], [1.549, 3.208, -8.607], [-0.001, 0.572, -7.731], [-0.001, 5.686, -7.72], [-0.001, 7.647, -7.722], [-0.001, 2.533, -7.691], [-0.0, 5.109, -5.904], [-0.0, 3.213, -5.89], [-0.0, 0.006, -5.906], [-0.0, 8.307, -5.905], [-1.573, 2.55, -4.994], [1.573, 5.681, -4.994], [1.573, 2.55, -4.994], [-1.573, 5.681, -4.994], [1.573, 5.109, -3.178], [1.573, 3.217, -3.178], [-1.573, 5.109, -3.178], [-1.573, 3.217, -3.178], [0.0, 2.55, -2.27], [0.0, 0.584, -2.27], [0.0, 7.647, -2.27], [0.0, 5.681, -2.27], [0.0, 0.012, -0.454], [0.0, 8.314, -0.454], [0.0, 5.109, -0.454], [0.0, 3.217, -0.454], [1.573, 2.55, 0.454], [-1.573, 5.681, 0.454], [-1.573, 2.55, 0.454], [1.573, 5.681, 0.454], [-1.573, 5.109, 2.27], [-1.573, 3.217, 2.27], [1.573, 5.109, 2.27], [1.573, 3.217, 2.27], [0.0, 7.647, 3.178], [0.0, 5.681, 3.178], [0.0, 2.55, 3.178], [0.0, 0.584, 3.178], [0.0, 5.109, 4.994], [0.0, 3.217, 4.994], [0.0, 0.012, 4.994], [0.0, 8.314, 4.994], [-1.573, 2.561, 5.95], [1.573, 5.695, 5.855], [1.573, 2.561, 5.95], [-1.573, 5.695, 5.855], [-1.572, 5.118, 7.632], [1.573, 5.118, 7.632], [-1.572, 3.224, 7.809], [1.573, 3.224, 7.809], [0.001, 0.625, 8.456], [0.001, 5.722, 8.457], [0.001, 7.663, 8.809], [0.001, 2.565, 8.809], [0.001, 10.138, 10.142], [0.001, 5.04, 10.142], [0.001, 8.352, 10.698], [0.001, 3.254, 10.698], [-1.572, 5.702, 11.032], [1.574, 5.702, 11.032], [-1.571, 3.934, 12.147], [1.574, 3.934, 12.147], [0.001, 6.617, 12.227], [0.001, 1.519, 12.226], [0.002, 9.965, 13.989], [0.002, 4.867, 13.989], [-1.571, 7.408, 14.022], [1.574, 7.408, 14.022], [0.002, 3.158, 14.016], [0.002, 8.256, 14.016], [1.575, 5.699, 14.046], [-1.571, 5.699, 14.046], [1.574, 4.003, 15.784], [0.002, 6.555, 15.791], [0.002, 1.457, 15.792], [-1.57, 4.003, 15.784], [0.002, 9.959, 17.582], [1.575, 7.41, 17.583], [-1.571, 7.41, 17.583], [0.002, 4.861, 17.583], [0.002, 8.246, 17.58], [1.575, 5.697, 17.581], [-1.571, 5.697, 17.581], [0.002, 3.149, 17.578], [1.574, 4.005, 19.364], [0.002, 6.553, 19.37], [0.002, 1.455, 19.371], [-1.57, 4.005, 19.364], [0.002, 9.958, 21.152], [1.574, 7.408, 21.151], [-1.569, 7.408, 21.151], [0.002, 4.86, 21.148], [0.002, 8.246, 21.151], [1.573, 5.699, 21.149], [-1.569, 5.699, 21.149], [0.002, 3.148, 21.154], [1.578, 4.006, 22.924], [0.002, 6.551, 22.955], [0.002, 1.453, 22.942], [-1.573, 4.006, 22.924]]}}, {"contact_face": "(10-10)", "contact_strains_percent": [0.1, -3.6], "area_angstrom2": 64.1, "formula": "Al36B60Ga40N77Sc36", "electron_barrier_eV": 1.47, "hole_barrier_eV": 2.71, "interface_energy_J_per_m2": 1.81, "rough_electron_barrier_at_the_opposite_face_eV": 1.15, "k_mesh": [4, 4, 1], "largest_force_eV_per_angstrom": 0.119, "relaxation_settled": true, "thickest_mixed_layer_angstrom": 0.0, "contact_atoms": 96, "contact_atoms_over_3.6_angstrom_from_the_semiconductors": 66, "structure_from_the_learned_potential": {"lattice_angstrom": [[6.291, 0.0, 0.0], [0.0, 10.195, 0.0], [3.132, 4.913, 41.454]], "species": ["Sc", "Sc", "Sc", "Sc", "Sc", "Sc", "B", "B", "B", "B", "B", "B", "B", "B", "B", "B", "B", "B", "Sc", "Sc", "Sc", "Sc", "Sc", "Sc", "N", "N", "Ga", "Ga", "Ga", "Ga", "N", "N", "Al", "Al", "N", "N", "N", "N", "Al", "Al", "N", "N", "Ga", "Ga", "Ga", "Ga", "N", "N", "Al", "Al", "N", "N", "N", "N", "Al", "Al", "N", "N", "Ga", "Ga", "N", "N", "Ga", "Ga", "Al", "N", "Al", "N", "Al", "N", "Al", "N", "Ga", "N", "Ga", "N", "Ga", "N", "Ga", "N", "Al", "N", "Al", "N", "Al", "N", "Al", "N", "Ga", "N", "Ga", "N", "Ga", "N", "Ga", "N", "Al", "N", "Al", "N", "Al", "N", "Al", "N", "Ga", "N", "Ga", "N", "Ga", "N", "Ga", "N", "Al", "N", "Al", "N", "Al", "N", "Al", "N", "Ga", "N", "Ga", "N", "Ga", "N", "Ga", "N", "Al", "N", "Al", "N", "Al", "N", "Al", "N", "Ga", "N", "Ga", "N", "Ga", "N", "Ga", "N", "Al", "Al", "N", "Al", "Al", "N", "N", "N", "Ga", "Ga", "N", "N", "N", "N", "Ga", "Ga", "Al", "Al", "N", "N", "Al", "Al", "N", "N", "Ga", "N", "Ga", "N", "N", "N", "Ga", "Ga", "N", "Sc", "Sc", "Sc", "Sc", "Sc", "Sc", "B", "B", "B", "B", "B", "B", "B", "B", "B", "B", "B", "B", "Sc", "Sc", "Sc", "Sc", "Sc", "Sc", "B", "B", "B", "B", "B", "B", "B", "B", "B", "B", "B", "B", "Sc", "Sc", "Sc", "Sc", "Sc", "Sc", "B", "B", "B", "B", "B", "B", "B", "B", "B", "B", "B", "B", "Sc", "Sc", "Sc", "Sc", "Sc", "Sc", "B", "B", "B", "B", "B", "B", "B", "B", "B", "B", "B", "B"], "cartesian_positions_angstrom": [[3.149, 3.666, -17.221], [-0.0, 3.666, -17.221], [3.149, 7.061, -17.204], [-0.001, 7.061, -17.204], [3.15, 0.263, -17.112], [-0.0, 0.263, -17.113], [1.574, 5.364, -16.341], [4.719, 5.361, -16.31], [1.575, 2.01, -16.229], [4.72, 2.011, -16.225], [1.574, 8.707, -16.208], [4.72, 8.709, -16.204], [3.165, 5.358, -15.43], [6.274, 5.358, -15.43], [3.168, 2.085, -15.405], [6.272, 2.086, -15.405], [6.272, 8.651, -15.402], [3.167, 8.65, -15.402], [1.574, 3.869, -14.523], [1.573, 6.83, -14.458], [4.721, 3.83, -14.444], [1.574, 0.288, -14.419], [4.72, 6.854, -14.39], [4.721, 0.291, -14.332], [3.147, 5.327, -13.789], [6.282, 5.327, -13.788], [0.201, 8.584, -13.087], [2.951, 8.583, -13.089], [2.923, 2.168, -13.082], [0.229, 2.167, -13.079], [6.261, 0.312, -12.862], [3.176, 0.312, -12.862], [0.001, 5.054, -11.628], [3.146, 5.054, -11.629], [6.275, 3.17, -11.436], [3.162, 3.17, -11.436], [6.284, 8.33, -11.193], [3.15, 8.33, -11.195], [6.278, 10.203, -11.039], [3.159, 10.202, -11.039], [4.718, 5.635, -10.704], [1.573, 5.632, -10.704], [4.717, 7.587, -10.437], [4.718, 2.562, -10.437], [1.573, 2.569, -10.422], [1.572, 7.587, -10.424], [1.573, 0.628, -10.276], [4.718, 0.63, -10.258], [4.718, 5.103, -8.715], [1.573, 5.104, -8.712], [4.718, 3.231, -8.654], [1.572, 3.233, -8.647], [4.718, 8.276, -8.618], [1.572, 8.278, -8.614], [1.573, 10.182, -8.503], [4.719, 10.18, -8.496], [3.145, 5.671, -7.806], [-0.001, 5.671, -7.806], [6.288, 2.554, -7.715], [3.148, 2.554, -7.715], [0.001, 0.584, -7.657], [3.144, 0.584, -7.657], [3.146, 7.63, -7.705], [6.289, 7.63, -7.705], [3.146, 0.001, -5.858], [3.145, 8.3, -5.905], [3.146, 5.11, -5.919], [3.145, 3.22, -5.918], [0.001, 0.001, -5.858], [-0.0, 8.3, -5.905], [0.001, 5.11, -5.919], [-0.0, 3.22, -5.918], [1.573, 7.647, -4.994], [1.573, 5.681, -4.994], [1.573, 2.55, -4.994], [1.573, 0.584, -4.994], [4.718, 7.647, -4.994], [4.718, 5.681, -4.994], [4.718, 2.55, -4.994], [4.718, 0.584, -4.994], [4.718, 0.012, -3.178], [4.718, 8.314, -3.178], [4.718, 5.109, -3.178], [4.718, 3.217, -3.178], [1.573, 0.012, -3.178], [1.573, 8.314, -3.178], [1.573, 5.109, -3.178], [1.573, 3.217, -3.178], [3.145, 7.647, -2.27], [3.145, 5.681, -2.27], [3.145, 2.55, -2.27], [3.145, 0.584, -2.27], [0.0, 7.647, -2.27], [0.0, 5.681, -2.27], [0.0, 2.55, -2.27], [0.0, 0.584, -2.27], [0.0, 0.012, -0.454], [0.0, 8.314, -0.454], [0.0, 5.109, -0.454], [0.0, 3.217, -0.454], [3.145, 0.012, -0.454], [3.145, 8.314, -0.454], [3.145, 5.109, -0.454], [3.145, 3.217, -0.454], [4.718, 7.647, 0.454], [4.718, 5.681, 0.454], [4.718, 2.55, 0.454], [4.718, 0.584, 0.454], [1.573, 7.647, 0.454], [1.573, 5.681, 0.454], [1.573, 2.55, 0.454], [1.573, 0.584, 0.454], [1.573, 0.012, 2.27], [1.573, 8.314, 2.27], [1.573, 5.109, 2.27], [1.573, 3.217, 2.27], [4.718, 0.012, 2.27], [4.718, 8.314, 2.27], [4.718, 5.109, 2.27], [4.718, 3.217, 2.27], [0.0, 7.647, 3.178], [0.0, 5.681, 3.178], [0.0, 2.55, 3.178], [0.0, 0.584, 3.178], [3.145, 7.647, 3.178], [3.145, 5.681, 3.178], [3.145, 2.55, 3.178], [3.145, 0.584, 3.178], [3.145, 0.012, 4.994], [3.145, 8.314, 4.994], [3.145, 5.109, 4.994], [3.145, 3.217, 4.994], [0.0, 0.012, 4.994], [0.0, 8.314, 4.994], [0.0, 5.109, 4.994], [0.0, 3.217, 4.994], [1.573, 7.658, 5.912], [1.572, 5.695, 5.894], [1.573, 2.541, 5.868], [1.572, 0.576, 5.93], [4.718, 7.658, 5.909], [4.718, 5.698, 5.888], [4.718, 2.539, 5.858], [4.718, 0.575, 5.926], [4.719, 5.122, 7.661], [1.574, 5.119, 7.67], [4.718, 3.22, 7.671], [4.719, 10.19, 7.734], [1.574, 10.194, 7.74], [1.573, 3.213, 7.696], [4.718, 8.309, 7.791], [1.572, 8.31, 7.797], [6.275, 2.504, 8.518], [3.161, 2.504, 8.519], [6.286, 5.721, 8.567], [3.15, 5.72, 8.568], [6.287, 0.55, 8.666], [3.15, 0.55, 8.666], [3.148, 7.673, 8.698], [6.288, 7.674, 8.698], [6.29, 5.081, 10.289], [3.15, 5.08, 10.289], [6.264, 3.225, 10.308], [3.172, 3.224, 10.312], [6.282, 0.057, 10.513], [3.157, 0.056, 10.513], [3.156, 8.306, 10.705], [6.277, 8.307, 10.706], [1.571, 2.62, 11.09], [1.574, 5.55, 11.252], [4.718, 2.691, 11.276], [4.719, 5.495, 11.315], [1.574, 0.703, 11.376], [4.718, 0.735, 11.413], [1.57, 7.434, 11.501], [4.716, 7.405, 11.543], [1.561, 3.273, 12.907], [0.032, 5.042, 13.148], [3.093, 5.046, 13.149], [0.031, 1.624, 13.345], [3.097, 1.622, 13.344], [3.141, 8.792, 13.373], [6.282, 8.791, 13.373], [1.564, 6.967, 14.177], [4.709, 7.0, 14.181], [4.709, 3.389, 14.271], [1.563, 3.394, 14.368], [1.564, 0.1, 14.489], [4.709, 0.078, 14.492], [3.138, 6.891, 14.989], [6.279, 6.89, 14.989], [6.269, 3.443, 15.164], [3.146, 3.443, 15.163], [3.138, 0.09, 15.28], [6.279, 0.09, 15.28], [4.708, 5.19, 15.972], [1.563, 5.2, 16.012], [1.563, 8.567, 16.105], [4.708, 8.568, 16.114], [4.708, 1.779, 16.139], [1.563, 1.765, 16.181], [3.137, 0.074, 17.077], [3.138, 6.86, 16.957], [3.145, 3.497, 16.991], [6.279, 0.074, 17.077], [6.279, 6.86, 16.957], [6.27, 3.497, 16.992], [1.562, 0.07, 17.959], [1.562, 6.858, 17.867], [1.562, 3.502, 17.9], [4.707, 0.073, 17.956], [4.707, 6.855, 17.865], [4.707, 3.501, 17.901], [6.28, 8.562, 18.826], [6.28, 5.181, 18.801], [6.279, 1.79, 18.839], [3.135, 8.562, 18.826], [3.136, 5.181, 18.801], [3.136, 1.79, 18.839], [1.562, 0.074, 19.748], [1.562, 6.862, 19.718], [1.562, 3.494, 19.73], [4.707, 0.075, 19.748], [4.708, 6.861, 19.718], [4.707, 3.494, 19.73], [6.28, 0.078, 20.647], [6.279, 6.862, 20.634], [6.279, 3.492, 20.644], [3.134, 0.078, 20.647], [3.134, 6.862, 20.634], [3.134, 3.492, 20.644], [4.707, 8.566, 21.54], [4.707, 5.178, 21.559], [4.707, 1.79, 21.544], [1.562, 8.567, 21.543], [1.562, 5.178, 21.558], [1.562, 1.789, 21.546], [6.28, 0.081, 22.448], [6.28, 6.861, 22.466], [6.28, 3.49, 22.474], [3.134, 0.081, 22.448], [3.134, 6.861, 22.466], [3.134, 3.49, 22.474], [4.706, 0.083, 23.342], [4.706, 6.869, 23.374], [4.706, 3.482, 23.381], [1.56, 0.082, 23.351], [1.561, 6.869, 23.368], [1.561, 3.482, 23.374]]}, "structure_relaxed_in_r2scan": {"lattice_angstrom": [[6.291, 0.0, 0.0], [0.0, 10.195, 0.0], [3.136, 4.83, 41.565]], "species": ["Sc", "Sc", "Sc", "Sc", "Sc", "Sc", "B", "B", "B", "B", "B", "B", "B", "B", "B", "B", "B", "B", "Sc", "Sc", "Sc", "Sc", "Sc", "Sc", "N", "N", "Ga", "Ga", "Ga", "Ga", "N", "N", "Al", "Al", "N", "N", "N", "N", "Al", "Al", "N", "N", "Ga", "Ga", "Ga", "Ga", "N", "N", "Al", "Al", "N", "N", "N", "N", "Al", "Al", "N", "N", "Ga", "Ga", "N", "N", "Ga", "Ga", "Al", "N", "Al", "N", "Al", "N", "Al", "N", "Ga", "N", "Ga", "N", "Ga", "N", "Ga", "N", "Al", "N", "Al", "N", "Al", "N", "Al", "N", "Ga", "N", "Ga", "N", "Ga", "N", "Ga", "N", "Al", "N", "Al", "N", "Al", "N", "Al", "N", "Ga", "N", "Ga", "N", "Ga", "N", "Ga", "N", "Al", "N", "Al", "N", "Al", "N", "Al", "N", "Ga", "N", "Ga", "N", "Ga", "N", "Ga", "N", "Al", "N", "Al", "N", "Al", "N", "Al", "N", "Ga", "N", "Ga", "N", "Ga", "N", "Ga", "N", "Al", "Al", "N", "Al", "Al", "N", "N", "N", "Ga", "Ga", "N", "N", "N", "N", "Ga", "Ga", "Al", "Al", "N", "N", "Al", "Al", "N", "N", "Ga", "N", "Ga", "N", "N", "N", "Ga", "Ga", "N", "Sc", "Sc", "Sc", "Sc", "Sc", "Sc", "B", "B", "B", "B", "B", "B", "B", "B", "B", "B", "B", "B", "Sc", "Sc", "Sc", "Sc", "Sc", "Sc", "B", "B", "B", "B", "B", "B", "B", "B", "B", "B", "B", "B", "Sc", "Sc", "Sc", "Sc", "Sc", "Sc", "B", "B", "B", "B", "B", "B", "B", "B", "B", "B", "B", "B", "Sc", "Sc", "Sc", "Sc", "Sc", "Sc", "B", "B", "B", "B", "B", "B", "B", "B", "B", "B", "B", "B"], "cartesian_positions_angstrom": [[3.148, 3.68, -17.186], [-0.002, 3.68, -17.187], [3.147, 7.067, -17.177], [-0.001, 7.067, -17.177], [3.143, 0.274, -17.095], [0.004, 0.274, -17.095], [1.573, 5.376, -16.284], [4.718, 5.375, -16.261], [1.573, 2.016, -16.22], [4.718, 2.008, -16.232], [1.573, 8.725, -16.211], [4.718, 8.73, -16.224], [3.16, 5.36, -15.376], [6.277, 5.36, -15.376], [3.162, 2.094, -15.394], [6.274, 2.094, -15.394], [6.279, 8.667, -15.395], [3.158, 8.667, -15.396], [1.573, 3.859, -14.509], [1.573, 6.87, -14.462], [4.719, 3.822, -14.45], [1.573, 0.282, -14.425], [4.719, 6.895, -14.415], [4.718, 0.282, -14.331], [3.15, 5.34, -13.73], [6.287, 5.34, -13.73], [0.186, 8.573, -13.072], [2.96, 8.573, -13.072], [2.945, 2.164, -13.092], [0.201, 2.164, -13.092], [6.264, 0.31, -12.846], [3.172, 0.31, -12.846], [0.002, 5.077, -11.682], [3.144, 5.077, -11.682], [6.281, 3.182, -11.43], [3.156, 3.182, -11.43], [6.287, 8.344, -11.145], [3.149, 8.344, -11.145], [6.28, 10.214, -11.044], [3.157, 10.214, -11.044], [4.718, 5.639, -10.682], [1.573, 5.636, -10.674], [4.718, 7.591, -10.43], [4.718, 2.578, -10.46], [1.573, 2.587, -10.445], [1.573, 7.589, -10.419], [1.573, 0.646, -10.262], [4.718, 0.647, -10.247], [4.718, 5.109, -8.749], [1.573, 5.11, -8.744], [4.718, 3.233, -8.647], [1.573, 3.234, -8.64], [4.718, 8.286, -8.588], [1.573, 8.288, -8.585], [1.573, 10.192, -8.512], [4.718, 10.19, -8.504], [3.146, 5.674, -7.799], [-0.0, 5.674, -7.799], [6.288, 2.56, -7.728], [3.148, 2.56, -7.728], [0.001, 0.593, -7.647], [3.145, 0.593, -7.647], [3.146, 7.631, -7.705], [6.29, 7.631, -7.705], [3.145, 0.003, -5.866], [3.146, 8.303, -5.889], [3.146, 5.109, -5.937], [3.146, 3.217, -5.91], [0.0, 0.003, -5.866], [-0.0, 8.303, -5.889], [-0.0, 5.109, -5.937], [-0.0, 3.217, -5.91], [1.573, 7.647, -4.994], [1.573, 5.681, -4.994], [1.573, 2.55, -4.994], [1.573, 0.584, -4.994], [4.718, 7.647, -4.994], [4.718, 5.681, -4.994], [4.718, 2.55, -4.994], [4.718, 0.584, -4.994], [4.718, 0.012, -3.178], [4.718, 8.314, -3.178], [4.718, 5.109, -3.178], [4.718, 3.217, -3.178], [1.573, 0.012, -3.178], [1.573, 8.314, -3.178], [1.573, 5.109, -3.178], [1.573, 3.217, -3.178], [3.145, 7.647, -2.27], [3.145, 5.681, -2.27], [3.145, 2.55, -2.27], [3.145, 0.584, -2.27], [0.0, 7.647, -2.27], [0.0, 5.681, -2.27], [0.0, 2.55, -2.27], [0.0, 0.584, -2.27], [0.0, 0.012, -0.454], [0.0, 8.314, -0.454], [0.0, 5.109, -0.454], [0.0, 3.217, -0.454], [3.145, 0.012, -0.454], [3.145, 8.314, -0.454], [3.145, 5.109, -0.454], [3.145, 3.217, -0.454], [4.718, 7.647, 0.454], [4.718, 5.681, 0.454], [4.718, 2.55, 0.454], [4.718, 0.584, 0.454], [1.573, 7.647, 0.454], [1.573, 5.681, 0.454], [1.573, 2.55, 0.454], [1.573, 0.584, 0.454], [1.573, 0.012, 2.27], [1.573, 8.314, 2.27], [1.573, 5.109, 2.27], [1.573, 3.217, 2.27], [4.718, 0.012, 2.27], [4.718, 8.314, 2.27], [4.718, 5.109, 2.27], [4.718, 3.217, 2.27], [0.0, 7.647, 3.178], [0.0, 5.681, 3.178], [0.0, 2.55, 3.178], [0.0, 0.584, 3.178], [3.145, 7.647, 3.178], [3.145, 5.681, 3.178], [3.145, 2.55, 3.178], [3.145, 0.584, 3.178], [3.145, 0.012, 4.994], [3.145, 8.314, 4.994], [3.145, 5.109, 4.994], [3.145, 3.217, 4.994], [0.0, 0.012, 4.994], [0.0, 8.314, 4.994], [0.0, 5.109, 4.994], [0.0, 3.217, 4.994], [1.573, 7.663, 5.919], [1.573, 5.701, 5.876], [1.573, 2.554, 5.894], [1.573, 0.595, 5.9], [4.718, 7.662, 5.915], [4.718, 5.704, 5.871], [4.718, 2.551, 5.882], [4.718, 0.594, 5.896], [4.718, 5.155, 7.677], [1.572, 5.153, 7.686], [4.718, 3.254, 7.669], [4.718, 10.23, 7.724], [1.573, 10.235, 7.73], [1.572, 3.249, 7.695], [4.718, 8.345, 7.734], [1.572, 8.347, 7.74], [6.274, 2.563, 8.566], [3.16, 2.563, 8.566], [6.286, 5.762, 8.548], [3.149, 5.762, 8.548], [6.287, 0.613, 8.62], [3.15, 0.613, 8.62], [3.147, 7.717, 8.672], [6.289, 7.717, 8.672], [6.29, 5.18, 10.326], [3.146, 5.18, 10.326], [6.268, 3.316, 10.332], [3.165, 3.316, 10.333], [6.286, 0.116, 10.493], [3.153, 0.116, 10.493], [3.155, 8.38, 10.529], [6.277, 8.38, 10.529], [1.57, 2.694, 11.137], [1.572, 5.659, 11.248], [4.716, 2.752, 11.294], [4.718, 5.616, 11.295], [1.574, 0.788, 11.311], [4.72, 0.819, 11.342], [1.57, 7.593, 11.442], [4.715, 7.569, 11.458], [1.563, 3.284, 12.969], [0.035, 5.059, 13.251], [3.089, 5.06, 13.251], [0.023, 1.506, 13.378], [3.102, 1.506, 13.377], [3.143, 8.575, 13.55], [6.278, 8.575, 13.55], [1.563, 6.761, 14.423], [4.709, 6.816, 14.454], [4.709, 3.331, 14.32], [1.564, 3.313, 14.431], [1.563, 0.006, 14.531], [4.709, -0.012, 14.525], [3.14, 6.793, 15.247], [6.278, 6.793, 15.247], [6.27, 3.358, 15.232], [3.148, 3.358, 15.232], [3.138, -0.003, 15.387], [6.279, -0.003, 15.387], [4.709, 5.064, 16.117], [1.563, 5.079, 16.158], [1.564, 8.48, 16.217], [4.709, 8.482, 16.234], [4.709, 1.699, 16.2], [1.563, 1.678, 16.252], [3.14, -0.005, 17.167], [3.138, 6.784, 17.113], [3.145, 3.397, 17.094], [6.278, -0.004, 17.167], [6.279, 6.784, 17.113], [6.272, 3.397, 17.094], [1.563, 0.001, 18.068], [1.563, 6.775, 18.012], [1.563, 3.4, 18.01], [4.709, 0.0, 18.061], [4.709, 6.776, 18.015], [4.709, 3.403, 18.012], [6.281, 8.491, 18.949], [6.283, 5.098, 18.922], [6.281, 1.702, 18.948], [3.136, 8.491, 18.949], [3.134, 5.098, 18.922], [3.137, 1.702, 18.948], [1.563, 0.001, 19.871], [1.563, 6.791, 19.845], [1.563, 3.408, 19.834], [4.709, 0.005, 19.866], [4.709, 6.787, 19.845], [4.709, 3.41, 19.841], [6.284, 0.009, 20.776], [6.28, 6.786, 20.764], [6.281, 3.412, 20.756], [3.134, 0.009, 20.776], [3.137, 6.786, 20.764], [3.136, 3.412, 20.756], [4.709, 8.491, 21.666], [4.709, 5.101, 21.678], [4.709, 1.712, 21.673], [1.563, 8.486, 21.673], [1.563, 5.099, 21.679], [1.563, 1.721, 21.676], [6.282, 0.009, 22.581], [6.28, 6.8, 22.59], [6.281, 3.405, 22.593], [3.135, 0.009, 22.581], [3.137, 6.8, 22.59], [3.136, 3.405, 22.593], [4.709, 0.011, 23.491], [4.709, 6.796, 23.498], [4.709, 3.41, 23.496], [1.563, 0.008, 23.496], [1.563, 6.801, 23.504], [1.563, 3.41, 23.508]]}}], "notes_on_the_results": {"notes": ["in cell 1 the two interfaces together hold much more N than the semiconductor's formula gives, as the search could add and remove atoms; a real contact with less N to draw on could have another barrier", "the search could add or remove atoms at the chemical potentials given, as if from a reservoir, and the interface energy includes what that gained; had the two crystals been their only source, with pure elements left over or the alloy's proportions shifted, the same cells would give 2.75 J/m², or less if those elements reacted in turn"]}, "run_times": ["structure search with the learned potential PET-MAD, 3 runs (126 to 249 atoms): 617 to 1,348 s each on 16 vCPUs (AMD EPYC).", "r²SCAN relaxation in our DFT code, 2 runs (126 to 249 atoms): 515 to 549 s each on 16 vCPUs (Intel Xeon).", "r²SCAN single point in our DFT code (126 atoms): 564 s on 16 vCPUs (Intel Xeon).", "r²SCAN single point in our DFT code (249 atoms): 258 s on 16 vCPUs (Intel Xeon)."]}